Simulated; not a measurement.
{"formula": "Sn4GeTe4Se", "space_group": "R3m", "property": "band gap under pressure", "method": {"name": "r²SCAN+rVV10, from cells of slightly less and more volume with the shape and atoms relaxed, at 0 K", "program": "dft", "known_error": "In our tests of r²SCAN on nine mostly stiff crystals without moments, the gap's dE/d ln V was on average 1.0 eV from the measured one and its dE/dP 7 meV per GPa, though a soft crystal's error per GPa can be many times that."}, "notes": ["The remaining notes are on the crystal's structure and ground state.", "The ground state's two gaps alone don't show whether spin–orbit coupling has inverted the bands.", "With spin–orbit coupling a gap in r²SCAN+rVV10 is usually too narrow, unless the bands are inverted, so it needn't be nearer the real one than the gap without."], "caution": "Some of these results are doubtful; see the notes after them.", "values": {"gap_slope_with_pressure_meV_per_GPa": -91.0, "gap_slope_with_log_volume_eV": 3.19, "least_direct_gap_slope_with_log_volume_eV": 3.5, "hydrostatic_bulk_modulus_GPa": 35.1}, "structure": {"cell": {"a": 4.357, "c": 54.724}, "sites": [["Sn", "3a", 0, 0, 0], ["Sn", "3a", 0, 0, 0.1933], ["Sn", "3a", 0, 0, 0.4033], ["Sn", "3a", 0, 0, 0.5966], ["Ge", "3a", 0, 0, 0.8021], ["Te", "3a", 0, 0, 0.1089], ["Te", "3a", 0, 0, 0.3023], ["Te", "3a", 0, 0, 0.7056], ["Te", "3a", 0, 0, 0.899], ["Se", "3a", 0, 0, 0.501]], "relaxed_in": "r²SCAN+rVV10", "starting_structure": "a calculated one from the Materials Project"}, "ground_state": {"method": "r²SCAN+rVV10", "program": "dft", "energy_above_hull_meV_per_atom": 28, "band_gap_eV": 0.26, "band_gap_with_spin_orbit_eV": 0.09, "magnetic_order": "none"}, "notes_on_the_results": {"notes": ["With 1% less and more volume (steps of 0.01 in ln V), and the shape and atoms relaxed, the pressure changes by +0.37 and −0.34 GPa, which is a bulk modulus of 35.1 GPa. Each 1% of volume changes a by 0.19% and c by 0.61%.", "The r²SCAN+rVV10 gap changes by −31 meV when squeezed and by +32 meV when stretched, so dE/d ln V is 3.19 eV and dE/dP is −91.0 meV per GPa.", "The least direct gap changes by −35 meV when squeezed and by +35 meV when stretched, so its dE/d ln V is 3.50 eV and its dE/dP is −99.9 meV per GPa.", "Its elastic constants didn't settle whether the structure is mechanically stable, and these results are for it with its symmetry kept.", "Spin–orbit coupling more than halves the gap in r²SCAN+rVV10, so these values, which leave it out, may be far off.", "The remaining notes are on the crystal's structure and ground state.", "In r²SCAN+rVV10, a gap as narrow as this crystal's is often half the real one, or less."]}, "run_times": {"this_property": ["r²SCAN+rVV10 relaxation in a fixed cell, 7 runs (10 atoms, 169 k-points): from 9 s (1 step) to 19 s (6 steps) on 16 vCPUs (AMD EPYC), summing to 84 s.", "r²SCAN+rVV10 single point with band energies, 3 runs (10 atoms, 100 k-points, bands at 57 k-points): 10 to 13 s each on 16 vCPUs (AMD EPYC), summing to 36 s.", "Together these used 32 vCPU-minutes."]}}